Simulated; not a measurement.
{"formula": "NiCu3", "space_group": "Imm2", "property": "optical response and colour of a metal", "method": {"name": "r²SCAN", "program": "dft", "known_error": "In our tests on 21 metals, its reflectance near 633 nm missed the measured one by 4 percentage points in the median, but by 19 to 28 in copper, TiN and AuAl₂, and in an earlier test by 38 in VN."}, "notes": ["The spectrum is that of independent particles, without local fields or spin–orbit coupling. The free electrons' damping isn't calculated, but taken as 0.1 eV. The transitions between bands are smeared by 0.1 eV, and their lifetimes, which would smooth peaks and dips, are left out.", "A reflectance is a flat surface's at normal incidence, and the colour is that of its mirror reflection in daylight. They and ε are means over polarisations. The film is free-standing and has that mean ε, and the sunlight is AM1.5G. The sphere is far smaller than the wavelength, and a value for a range is a mean over photon energy.", "r²SCAN puts the filled d bands of Cu too high, so any transitions from them begin too low, in a true metal by some tenths of an eV.", "The lowest plasmon is taken as the first energy at which ε₁ rises through zero with an ε₂ under 2, or under 5 if that zero is sharp."], "structure": {"cell": {"a": 2.499, "b": 8.241, "c": 4.329}, "sites": [["Ni", "2a", 0, 0, 0], ["Cu", "2b", 0, 0.5, 0.0012], ["Cu", "4d", 0, 0.2517, 0.6658]], "relaxed_in": "r²SCAN", "starting_structure": "a calculated one from the Alexandria database"}, "values": {"unscreened_plasma_energy_of_free_electrons_eV": 6.24, "least_unscreened_plasma_energy_over_polarisations_eV": 6.14, "polarisation_of_plasmon_and_onset": "none, as they are those of the mean ε", "lowest_plasmon_eV": null, "interband_onset_eV": null, "reflectance_percent": {"450 nm": 60, "550 nm": 64, "633 nm": 66, "650 nm": 67}, "permittivity_at_633_nm": {"ε1": -11, "ε2": 19}, "interband_ε2": {"0.5 eV": 33, "0.75 eV": 36, "1 eV": 37, "1.25 eV": 30, "1.5 eV": 25, "2 eV": 18, "3 eV": 9.9, "5 eV": 5.6}, "plasmonic_quality_−ε1/ε2_at_633_nm": 0.58, "colour_CIELAB": {"L*": 84, "a*": 0, "b*": 4, "C*": 4}, "sunlight_absorbed_by_an_opaque_piece_percent": 31, "daylight_through_a_10_nm_film_percent": 25, "width_of_hyperbolic_range_eV": 0.0, "absorption_of_a_small_sphere_in_water_um2_per_um3": {"400 to 700 nm": 18, "700 to 1350 nm": 4.2}, "mean_interband_ε2_from_800_to_2500_nm": 33}, "ground_state": {"method": "r²SCAN", "program": "dft", "energy_above_hull_meV_per_atom": 39, "magnetic_order": "none"}, "notes_on_the_results": {"notes": ["The free electrons' plasma energy is 6.24 eV (6.3 along a, 6.2 along b and 6.1 along c). The mean ε₁ first rises through zero at 4.82 eV, but with an ε₂ of 4.5 that is too damped to count as a plasmon. With such a loss a zero counts only if its width is under a fifth of its energy, and this one's width is 1.23 eV. The mean ε has no plasmon up to 24 eV. By axis, the lowest plasmons are: none under 8 eV (a zero at 4.91 eV is too damped) along a, none under 8 eV (a zero at 4.70 eV is too damped) along b and 4.88 eV along c.", "Up to 8 eV, the mean ε₂ of the transitions between bands has a local peak of 8.8 at 5.2 eV. It is already over 1 at 0.3 eV, the lowest energy that is looked at, so no onset is given.", "Between 0.5 and 5 eV, a small sphere of it in water absorbs with its most prominent peak at 4.52 eV, where its cross-section for each volume is 86 μm² per μm³ and ε is −1.8 + 4.9i for the polarisation that absorbs most. The sphere's plasmon needs ε₁ near −3.5 and a small ε₂.", "From 4.70 eV to 4.90 eV, ε₁ is negative for one polarisation and positive for another, and that is the widest of several such stretches. But to count as hyperbolic it has to be larger in size than ε₂ in both, and no such range is 0.05 eV wide. Within that stretch it comes nearest at 4.78 eV, where ε is −0.71 + 4.9i along a, 0.67 + 4.1i along b and −0.72 + 4.4i along c.", "The remaining notes are on the crystal's structure and ground state.", "Another structure of this formula, one built by analogy with a form of PdCu₃, in space group P4/mmm, lies 14 meV per atom below the crystal."]}, "run_times": {"this_property": ["r²SCAN single point with independent-particle optics (4 atoms, 1,296 k-points, 21 empty bands): 10 min on 4 vCPUs (AMD EPYC)."]}}